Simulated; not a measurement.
{"material": "Ni₂P on AlGaN₂(10-10)", "family": "contacts to nitride semiconductors", "design": {"semiconductor": "AlGaN2", "face": "(10-10)", "contact": "Ni2P"}, "name": "Ni₂P on AlGaN₂(10-10)", "semiconductor": "AlGaN2", "semiconductor_face": "(10-10)", "contact": "Ni2P", "contact_structure": "relaxed from COD 1537576", "contact_space_group": "P-62m", "spin": "none, so any magnetic order is left out", "terminating_element": null, "segregated_element": null, "method": "Periodic cells of alternating semiconductor and contact, each with two interfaces and its own orientation of the contact, which takes the strain. The learned potential PET-MAD chose each cell's endings and arrangement. Our DFT code then relaxed all but the semiconductor's middle in r²SCAN (PAW, 480 eV). A barrier joins r²SCAN's Fermi level to the bulk's HSE06 band edges through the electrostatic potential in that middle, with spin–orbit coupling in the valence edge. It is the named face's, and the interface energy is the mean of that face's and the opposite one's. The interface energy is against the bulk semiconductor and the strained contact, whose strain energy is the learned potential's, at the chemical potentials given, which are in the middle of any range that is left free, and against the pure element for any added atoms. That with no reservoir has each cell at the potentials that favour it least, of those that the two crystals allow with the difference between the two mixed elements held as given. A relaxation has settled once its forces are under 0.12 eV/Å and the next step promises under 0.03 eV, or once they are under 0.35 eV/Å and two steps have gained under 0.03 eV.", "check_against_measurements": {"summary": "This method failed its comparison with measurements on such contacts. Against published electron barriers of 13 contacts on GaN and AlN, it was 1.16 eV off (root mean square), though studies of n-type and p-type layers differ by more than that among themselves. Within one study, the difference between two contacts was 1.00 eV off, which is worse than the 0.42 eV of predicting none. AlGaN₂, BN, most compounds and interface energies are unchecked. That comparison came before the search was made to favour stoichiometric faces, and a rerun of most of its cases was still worse than predicting none. The calculated gaps of GaN and AlN are 3.15 and 5.61 eV, against a measured 3.43 (Liu et al., MRS Proceedings) and 6.02 (Physical Review B 82, 075208, 2010). So these values are this method's, and aren't known to be a real contact's.", "properties": {}}, "notes": ["with one cell, the barrier is that of the arrangement found, and another search could give a different one", "this face is nonpolar, but the ordered crystal's two sides differ, so the barrier is one side's, and is rough, as the potential's slope in the semiconductor's middle is followed in a straight line to the face", "every interface is clean and at 0 K; the search lets the outer 3 to 4 Å of each crystal mix, which for a reactive metal can take up most or all of the contact, as that may be only 11 Å thick", "the search is short and can miss the lowest arrangement, and the barriers have no image lowering or band bending", "the k-mesh is shifted to leave out the zone's centre, so states at a band's very edge aren't sampled; a negative barrier means that the Fermi level lies in the band, and its size is rough", "VASP supplied the band edges' small steps from the k-mesh to the true extrema, and the spin–orbit shift", "the two mixed elements' chemical potentials differ as the energies of formation of AlN and GaN do, or as nearly as the contact allows", "in choosing the cells, any more or less N than a stoichiometric face has was priced at whichever end of the semiconductor's range of chemical potentials favours it least", "AlGaN₂ is an ordered crystal, which stands for the alloy with equal parts"], "electron_barrier_eV": 1.67, "hole_barrier_eV": 2.52, "hse06_band_gap_eV": 4.18, "interface_energy_J_per_m2": 1.52, "interface_energy_with_no_reservoir_J_per_m2": 1.61, "values_are": "means over the cells", "cells_without_a_result": 0, "barrier_standard_error_eV": 0.27, "barrier_standard_error_is": "from the 0.27 eV by which such a contact's cells usually scatter", "chemical_potentials_against_the_elements_eV": {"Al": -2.6, "Ga": -0.65, "N": -0.65, "Ni": -0.37, "P": -0.74}, "cells": [{"contact_face": "(11-20)", "contact_strains_percent": [1.3, -6.2], "area_angstrom2": 64.1, "formula": "Al36Ga36N72Ni58P30", "electron_barrier_eV": 1.67, "hole_barrier_eV": 2.52, "interface_energy_J_per_m2": 1.52, "rough_electron_barrier_at_the_opposite_face_eV": 2.12, "k_mesh": [4, 4, 1], "largest_force_eV_per_angstrom": 0.027, "relaxation_settled": true, "thickest_mixed_layer_angstrom": 0.0, "contact_atoms": 88, "contact_atoms_over_3.6_angstrom_from_the_semiconductors": 64, "structure_from_the_learned_potential": {"lattice_angstrom": [[6.291, 0.0, 0.0], [0.0, 10.195, 0.0], [-3.138, -4.297, 40.021]], "species": ["Ni", "Ni", "Ni", "Ni", "Ni", "Ni", "Ni", "Ni", "Ni", "Ni", "P", "P", "P", "P", "P", "P", "Ni", "Ni", "Ni", "Ni", "Ni", "Ni", "N", "N", "N", "N", "Al", "Al", "Al", "Al", "Ga", "Ga", "N", "N", "N", "N", "Ga", "Ga", "Al", "Al", "N", "N", "Al", "Al", "N", "N", "N", "N", "N", "N", "Ga", "Ga", "Ga", "Ga", "Al", "N", "Al", "N", "Al", "N", "Al", "N", "Ga", "N", "Ga", "N", "Ga", "N", "Ga", "N", "Al", "N", "Al", "N", "Al", "N", "Al", "N", "Ga", "N", "Ga", "N", "Ga", "N", "Ga", "N", "Al", "N", "Al", "N", "Al", "N", "Al", "N", "Ga", "N", "Ga", "N", "Ga", "N", "Ga", "N", "Al", "N", "Al", "N", "Al", "N", "Al", "N", "Ga", "N", "Ga", "N", "Ga", "N", "Ga", "N", "Al", "N", "Al", "N", "Al", "N", "Al", "N", "Ga", "N", "Ga", "N", "Ga", "N", "Ga", "N", "Al", "Al", "Al", "Al", "N", "N", "N", "N", "N", "N", "Ga", "Ga", "Ga", "Ga", "N", "N", "Al", "Al", "N", "N", "Al", "Al", "N", "N", "N", "N", "Ga", "Ga", "Ga", "Ga", "N", "N", "Ni", "Ni", "P", "P", "Ni", "Ni", "P", "P", "P", "P", "Ni", "Ni", "Ni", "Ni", "Ni", "Ni", "Ni", "Ni", "Ni", "Ni", "Ni", "Ni", "P", "P", "P", "P", "P", "P", "Ni", "Ni", "Ni", "Ni", "Ni", "Ni", "Ni", "Ni", "Ni", "Ni", "Ni", "Ni", "P", "P", "P", "P", "P", "P", "Ni", "Ni", "Ni", "Ni", "Ni", "Ni", "Ni", "Ni", "Ni", "Ni", "Ni", "Ni", "P", "P", "P", "P", "P", "P", "Ni", "Ni"], "cartesian_positions_angstrom": [[6.29, 8.615, -16.051], [3.144, 8.615, -16.058], [-0.0, 2.53, -15.946], [3.145, 2.527, -15.946], [1.574, 0.462, -15.711], [4.719, 0.462, -15.71], [1.577, 4.316, -14.866], [4.718, 4.317, -14.866], [1.576, 6.877, -14.912], [4.717, 6.878, -14.912], [1.576, 9.017, -14.185], [4.72, 9.017, -14.184], [1.575, 2.063, -14.146], [4.72, 2.062, -14.146], [0.002, 5.593, -13.818], [3.147, 5.593, -13.813], [3.148, 0.404, -13.744], [0.005, 0.404, -13.744], [0.002, 3.196, -13.223], [3.148, 3.195, -13.222], [3.148, 7.888, -13.181], [6.294, 7.888, -13.183], [-0.001, 3.243, -11.288], [3.145, 3.243, -11.287], [3.145, 8.307, -11.285], [-0.001, 8.306, -11.286], [3.145, 5.088, -11.266], [-0.0, 5.088, -11.266], [-0.0, 10.156, -11.262], [3.145, 10.156, -11.262], [1.572, 2.551, -10.468], [4.718, 2.551, -10.468], [1.572, 5.694, -10.45], [4.718, 5.694, -10.451], [4.718, 0.594, -10.444], [1.572, 0.594, -10.444], [1.572, 7.644, -10.444], [4.718, 7.644, -10.444], [1.573, 5.092, -8.607], [4.719, 5.092, -8.607], [1.572, 3.204, -8.631], [4.718, 3.204, -8.631], [4.718, 10.197, -8.599], [1.573, 10.197, -8.599], [1.572, 8.307, -8.62], [4.718, 8.307, -8.62], [-0.0, 5.678, -7.725], [3.145, 5.678, -7.725], [3.145, 0.583, -7.72], [6.29, 0.583, -7.72], [3.145, 2.55, -7.719], [6.29, 2.55, -7.719], [3.145, 7.647, -7.713], [6.29, 7.647, -7.713], [3.146, 0.009, -5.895], [3.145, 8.309, -5.902], [3.146, 5.105, -5.897], [3.145, 3.211, -5.905], [0.001, 0.009, -5.895], [-0.0, 8.309, -5.902], [0.001, 5.105, -5.897], [-0.0, 3.211, -5.905], [1.573, 7.647, -4.994], [1.573, 5.681, -4.994], [1.573, 2.55, -4.994], [1.573, 0.584, -4.994], [4.718, 7.647, -4.994], [4.718, 5.681, -4.994], [4.718, 2.55, -4.994], [4.718, 0.584, -4.994], [4.718, 0.012, -3.178], [4.718, 8.314, -3.178], [4.718, 5.109, -3.178], [4.718, 3.217, -3.178], [1.573, 0.012, -3.178], [1.573, 8.314, -3.178], [1.573, 5.109, -3.178], [1.573, 3.217, -3.178], [3.145, 7.647, -2.27], [3.145, 5.681, -2.27], [3.145, 2.55, -2.27], [3.145, 0.584, -2.27], [0.0, 7.647, -2.27], [0.0, 5.681, -2.27], [0.0, 2.55, -2.27], [0.0, 0.584, -2.27], [0.0, 0.012, -0.454], [0.0, 8.314, -0.454], [0.0, 5.109, -0.454], [0.0, 3.217, -0.454], [3.145, 0.012, -0.454], [3.145, 8.314, -0.454], [3.145, 5.109, -0.454], [3.145, 3.217, -0.454], [4.718, 7.647, 0.454], [4.718, 5.681, 0.454], [4.718, 2.55, 0.454], [4.718, 0.584, 0.454], [1.573, 7.647, 0.454], [1.573, 5.681, 0.454], [1.573, 2.55, 0.454], [1.573, 0.584, 0.454], [1.573, 0.012, 2.27], [1.573, 8.314, 2.27], [1.573, 5.109, 2.27], [1.573, 3.217, 2.27], [4.718, 0.012, 2.27], [4.718, 8.314, 2.27], [4.718, 5.109, 2.27], [4.718, 3.217, 2.27], [0.0, 7.647, 3.178], [0.0, 5.681, 3.178], [0.0, 2.55, 3.178], [0.0, 0.584, 3.178], [3.145, 7.647, 3.178], [3.145, 5.681, 3.178], [3.145, 2.55, 3.178], [3.145, 0.584, 3.178], [3.145, 0.012, 4.994], [3.145, 8.314, 4.994], [3.145, 5.109, 4.994], [3.145, 3.217, 4.994], [0.0, 0.012, 4.994], [0.0, 8.314, 4.994], [0.0, 5.109, 4.994], [0.0, 3.217, 4.994], [1.573, 7.649, 5.894], [1.572, 5.685, 5.917], [1.573, 2.552, 5.893], [1.573, 0.588, 5.892], [4.718, 7.649, 5.894], [4.718, 5.685, 5.917], [4.719, 2.552, 5.893], [4.717, 0.588, 5.892], [1.574, 10.21, 7.692], [4.718, 10.21, 7.692], [4.719, 5.11, 7.724], [1.574, 5.109, 7.724], [1.572, 3.222, 7.721], [4.719, 3.222, 7.721], [1.573, 8.308, 7.727], [4.718, 8.308, 7.727], [6.291, 0.584, 8.578], [3.145, 0.581, 8.584], [3.146, 2.539, 8.602], [6.291, 2.543, 8.61], [6.291, 7.647, 8.615], [3.146, 7.651, 8.62], [6.291, 5.686, 8.664], [3.146, 5.69, 8.662], [6.291, 10.209, 10.392], [3.146, 10.208, 10.405], [3.146, 3.246, 10.432], [6.291, 3.244, 10.447], [3.146, 5.108, 10.454], [6.292, 5.105, 10.458], [6.291, 8.303, 10.454], [3.145, 8.302, 10.469], [4.719, 0.601, 11.178], [1.571, 0.601, 11.178], [4.713, 2.518, 11.3], [1.578, 2.518, 11.301], [1.568, 7.734, 11.382], [4.723, 7.735, 11.382], [1.573, 5.724, 11.404], [4.719, 5.725, 11.404], [1.402, 0.441, 13.135], [4.892, 0.442, 13.135], [1.598, 5.293, 13.121], [4.696, 5.294, 13.121], [4.478, 3.17, 13.608], [1.817, 3.17, 13.608], [1.546, 8.335, 13.68], [4.749, 8.334, 13.681], [0.002, 2.019, 13.764], [3.147, 1.455, 14.037], [3.147, 6.539, 14.176], [0.003, 6.403, 14.268], [3.147, 9.527, 14.767], [0.002, 9.414, 14.892], [0.002, 3.408, 15.458], [4.879, 1.284, 15.496], [1.418, 1.283, 15.497], [3.148, 3.098, 15.66], [4.67, 7.747, 15.886], [1.625, 7.747, 15.885], [4.622, 5.132, 15.993], [1.674, 5.131, 15.993], [4.729, 9.767, 16.81], [1.566, 9.767, 16.81], [4.781, 3.021, 16.969], [1.515, 3.02, 16.97], [3.148, 6.443, 16.843], [0.002, 6.392, 16.679], [3.149, 1.186, 17.524], [0.004, 1.245, 17.591], [3.148, 8.44, 17.881], [0.003, 8.432, 17.795], [3.149, 4.444, 18.087], [0.003, 4.447, 17.98], [4.766, 6.447, 18.46], [1.532, 6.447, 18.46], [4.722, 2.653, 19.092], [1.578, 2.653, 19.092], [4.728, 10.084, 19.033], [1.571, 10.084, 19.034], [4.724, 4.718, 19.834], [1.575, 4.718, 19.834], [4.728, 8.093, 19.881], [1.573, 8.094, 19.881], [3.15, 1.259, 19.87], [0.004, 1.266, 19.895], [3.151, 6.449, 20.497], [0.006, 6.443, 20.513], [3.15, 3.267, 21.014], [0.005, 3.27, 21.03], [3.15, 9.463, 20.971], [0.005, 9.465, 20.981], [4.717, 1.268, 21.504], [1.586, 1.268, 21.504], [4.723, 7.807, 22.082], [1.581, 7.807, 22.082], [4.717, 4.998, 22.007], [1.587, 4.998, 22.008], [4.724, 9.814, 22.958], [1.58, 9.814, 22.958], [4.723, 2.963, 22.9], [1.582, 2.963, 22.9], [3.153, 6.391, 22.797], [0.007, 6.386, 22.797], [3.153, 1.262, 23.516], [0.007, 1.262, 23.508]]}, "structure_relaxed_in_r2scan": {"lattice_angstrom": [[6.291, 0.0, 0.0], [0.0, 10.195, 0.0], [-3.144, -4.257, 40.019]], "species": ["Ni", "Ni", "Ni", "Ni", "Ni", "Ni", "Ni", "Ni", "Ni", "Ni", "P", "P", "P", "P", "P", "P", "Ni", "Ni", "Ni", "Ni", "Ni", "Ni", "N", "N", "N", "N", "Al", "Al", "Al", "Al", "Ga", "Ga", "N", "N", "N", "N", "Ga", "Ga", "Al", "Al", "N", "N", "Al", "Al", "N", "N", "N", "N", "N", "N", "Ga", "Ga", "Ga", "Ga", "Al", "N", "Al", "N", "Al", "N", "Al", "N", "Ga", "N", "Ga", "N", "Ga", "N", "Ga", "N", "Al", "N", "Al", "N", "Al", "N", "Al", "N", "Ga", "N", "Ga", "N", "Ga", "N", "Ga", "N", "Al", "N", "Al", "N", "Al", "N", "Al", "N", "Ga", "N", "Ga", "N", "Ga", "N", "Ga", "N", "Al", "N", "Al", "N", "Al", "N", "Al", "N", "Ga", "N", "Ga", "N", "Ga", "N", "Ga", "N", "Al", "N", "Al", "N", "Al", "N", "Al", "N", "Ga", "N", "Ga", "N", "Ga", "N", "Ga", "N", "Al", "Al", "Al", "Al", "N", "N", "N", "N", "N", "N", "Ga", "Ga", "Ga", "Ga", "N", "N", "Al", "Al", "N", "N", "Al", "Al", "N", "N", "N", "N", "Ga", "Ga", "Ga", "Ga", "N", "N", "Ni", "Ni", "P", "P", "Ni", "Ni", "P", "P", "P", "P", "Ni", "Ni", "Ni", "Ni", "Ni", "Ni", "Ni", "Ni", "Ni", "Ni", "Ni", "Ni", "P", "P", "P", "P", "P", "P", "Ni", "Ni", "Ni", "Ni", "Ni", "Ni", "Ni", "Ni", "Ni", "Ni", "Ni", "Ni", "P", "P", "P", "P", "P", "P", "Ni", "Ni", "Ni", "Ni", "Ni", "Ni", "Ni", "Ni", "Ni", "Ni", "Ni", "Ni", "P", "P", "P", "P", "P", "P", "Ni", "Ni"], "cartesian_positions_angstrom": [[6.291, 8.603, -16.031], [3.146, 8.602, -16.041], [0.0, 2.52, -15.95], [3.146, 2.52, -15.958], [1.574, 0.456, -15.707], [4.717, 0.456, -15.707], [1.576, 4.336, -14.876], [4.716, 4.336, -14.876], [1.574, 6.832, -14.91], [4.717, 6.832, -14.91], [1.574, 8.995, -14.181], [4.717, 8.995, -14.181], [1.573, 2.072, -14.14], [4.718, 2.072, -14.14], [0.0, 5.582, -13.771], [3.146, 5.582, -13.767], [3.145, 0.429, -13.752], [0.0, 0.428, -13.754], [0.0, 3.238, -13.24], [3.146, 3.236, -13.237], [3.146, 7.838, -13.184], [6.291, 7.838, -13.186], [0.0, 3.269, -11.288], [3.146, 3.269, -11.285], [3.146, 8.311, -11.287], [0.0, 8.31, -11.29], [3.146, 5.109, -11.255], [0.0, 5.109, -11.256], [0.0, 10.166, -11.306], [3.146, 10.166, -11.305], [1.572, 2.557, -10.482], [4.718, 2.557, -10.482], [1.572, 5.709, -10.427], [4.719, 5.709, -10.427], [4.718, 0.597, -10.451], [1.572, 0.597, -10.451], [1.572, 7.658, -10.444], [4.718, 7.658, -10.444], [1.573, 5.096, -8.607], [4.718, 5.096, -8.607], [1.573, 3.207, -8.628], [4.718, 3.207, -8.628], [4.718, 10.205, -8.618], [1.573, 10.205, -8.618], [1.572, 8.314, -8.609], [4.718, 8.314, -8.609], [0.0, 5.684, -7.714], [3.146, 5.684, -7.714], [3.146, 0.588, -7.719], [6.291, 0.588, -7.718], [3.146, 2.551, -7.725], [6.291, 2.551, -7.725], [3.145, 7.65, -7.714], [6.291, 7.65, -7.714], [3.145, 0.01, -5.902], [3.145, 8.31, -5.895], [3.145, 5.104, -5.899], [3.145, 3.211, -5.901], [-0.0, 0.01, -5.902], [0.0, 8.31, -5.895], [-0.0, 5.104, -5.899], [0.0, 3.211, -5.9], [1.573, 7.647, -4.994], [1.573, 5.681, -4.994], [1.573, 2.55, -4.994], [1.573, 0.584, -4.994], [4.718, 7.647, -4.994], [4.718, 5.681, -4.994], [4.718, 2.55, -4.994], [4.718, 0.584, -4.994], [4.718, 0.012, -3.178], [4.718, 8.314, -3.178], [4.718, 5.109, -3.178], [4.718, 3.217, -3.178], [1.573, 0.012, -3.178], [1.573, 8.314, -3.178], [1.573, 5.109, -3.178], [1.573, 3.217, -3.178], [3.145, 7.647, -2.27], [3.145, 5.681, -2.27], [3.145, 2.55, -2.27], [3.145, 0.584, -2.27], [0.0, 7.647, -2.27], [0.0, 5.681, -2.27], [0.0, 2.55, -2.27], [0.0, 0.584, -2.27], [0.0, 0.012, -0.454], [0.0, 8.314, -0.454], [0.0, 5.109, -0.454], [0.0, 3.217, -0.454], [3.145, 0.012, -0.454], [3.145, 8.314, -0.454], [3.145, 5.109, -0.454], [3.145, 3.217, -0.454], [4.718, 7.647, 0.454], [4.718, 5.681, 0.454], [4.718, 2.55, 0.454], [4.718, 0.584, 0.454], [1.573, 7.647, 0.454], [1.573, 5.681, 0.454], [1.573, 2.55, 0.454], [1.573, 0.584, 0.454], [1.573, 0.012, 2.27], [1.573, 8.314, 2.27], [1.573, 5.109, 2.27], [1.573, 3.217, 2.27], [4.718, 0.012, 2.27], [4.718, 8.314, 2.27], [4.718, 5.109, 2.27], [4.718, 3.217, 2.27], [0.0, 7.647, 3.178], [0.0, 5.681, 3.178], [0.0, 2.55, 3.178], [0.0, 0.584, 3.178], [3.145, 7.647, 3.178], [3.145, 5.681, 3.178], [3.145, 2.55, 3.178], [3.145, 0.584, 3.178], [3.145, 0.012, 4.994], [3.145, 8.314, 4.994], [3.145, 5.109, 4.994], [3.145, 3.217, 4.994], [0.0, 0.012, 4.994], [0.0, 8.314, 4.994], [0.0, 5.109, 4.994], [0.0, 3.217, 4.994], [1.573, 7.649, 5.901], [1.572, 5.686, 5.914], [1.572, 2.55, 5.898], [1.573, 0.589, 5.888], [4.718, 7.649, 5.901], [4.718, 5.686, 5.914], [4.719, 2.55, 5.898], [4.718, 0.589, 5.888], [1.573, 10.207, 7.696], [4.718, 10.207, 7.696], [4.719, 5.106, 7.727], [1.573, 5.105, 7.727], [1.57, 3.217, 7.718], [4.721, 3.217, 7.718], [1.573, 8.306, 7.726], [4.718, 8.306, 7.726], [6.291, 0.584, 8.572], [3.146, 0.58, 8.575], [3.146, 2.534, 8.61], [6.291, 2.539, 8.625], [6.291, 7.647, 8.628], [3.146, 7.651, 8.633], [6.291, 5.685, 8.661], [3.146, 5.69, 8.655], [6.291, 10.21, 10.397], [3.146, 10.206, 10.406], [3.146, 3.241, 10.417], [6.291, 3.236, 10.448], [3.146, 5.102, 10.453], [6.291, 5.098, 10.464], [6.291, 8.304, 10.451], [3.146, 8.301, 10.466], [4.718, 0.603, 11.167], [1.574, 0.603, 11.167], [4.708, 2.523, 11.327], [1.584, 2.523, 11.327], [1.567, 7.728, 11.397], [4.724, 7.728, 11.397], [1.575, 5.724, 11.395], [4.716, 5.724, 11.395], [1.436, 0.464, 13.151], [4.856, 0.464, 13.151], [1.607, 5.271, 13.12], [4.684, 5.271, 13.12], [4.482, 3.16, 13.594], [1.81, 3.16, 13.594], [1.551, 8.394, 13.659], [4.741, 8.394, 13.659], [0.001, 2.007, 13.805], [3.146, 1.499, 14.057], [3.146, 6.438, 14.224], [0.0, 6.172, 14.324], [3.146, 9.542, 14.775], [0.0, 9.457, 14.88], [0.001, 3.439, 15.48], [4.853, 1.32, 15.509], [1.44, 1.32, 15.509], [3.146, 3.19, 15.657], [4.692, 7.764, 15.811], [1.6, 7.764, 15.812], [4.654, 5.155, 16.093], [1.638, 5.155, 16.093], [4.743, 9.781, 16.789], [1.55, 9.781, 16.789], [4.77, 3.038, 16.99], [1.523, 3.038, 16.989], [3.146, 6.491, 16.804], [0.001, 6.43, 16.723], [3.147, 1.274, 17.545], [0.001, 1.324, 17.591], [3.147, 8.492, 17.807], [0.001, 8.433, 17.793], [3.147, 4.432, 18.115], [0.001, 4.443, 18.08], [4.734, 6.475, 18.458], [1.56, 6.475, 18.458], [4.724, 2.683, 19.133], [1.57, 2.683, 19.133], [4.731, 10.113, 19.007], [1.563, 10.113, 19.006], [4.721, 4.752, 19.862], [1.573, 4.752, 19.862], [4.726, 8.119, 19.864], [1.568, 8.119, 19.864], [3.147, 1.281, 19.862], [0.002, 1.283, 19.896], [3.147, 6.459, 20.508], [0.002, 6.462, 20.51], [3.147, 3.287, 21.069], [0.002, 3.276, 21.09], [3.147, 9.475, 20.947], [0.002, 9.485, 20.98], [4.708, 1.279, 21.483], [1.587, 1.279, 21.483], [4.716, 7.826, 22.07], [1.579, 7.826, 22.07], [4.72, 5.026, 22.029], [1.575, 5.026, 22.029], [4.719, 9.836, 22.949], [1.576, 9.836, 22.949], [4.718, 2.978, 22.908], [1.577, 2.978, 22.908], [3.148, 6.414, 22.814], [0.002, 6.417, 22.813], [3.148, 1.297, 23.485], [0.002, 1.294, 23.477]]}}], "notes_on_the_results": {"notes": ["the search could add or remove atoms at the chemical potentials given, as if from a reservoir, and the interface energy includes what that gained; had the two crystals been their only source, with pure elements left over or the alloy's proportions shifted, the same cells would give 1.61 J/m², or less if those elements reacted in turn"]}, "run_times": ["structure search with the learned potential PET-MAD (232 atoms): 1,647 s on 16 vCPUs (AMD EPYC).", "r²SCAN relaxation in our DFT code (232 atoms): 430 s on 16 vCPUs (Intel Xeon).", "r²SCAN single point in our DFT code (232 atoms): 5,455 s on 16 vCPUs (Intel Xeon)."]}